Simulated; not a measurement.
{"formula": "EuPd", "space_group": "Cmcm", "property": "magnetic ordering temperature, exchange couplings and magnons", "method": {"name": "r²SCAN+U (U = 5.4 eV on Eu) linear response, with a classical Monte Carlo", "program": "The DFT code and UppASD 6.0.2"}, "notes": ["The spins are turned slightly, with all the electrons free to relax, and the energy is mapped on E = −Σ J e·e over pairs of unit vectors, so a positive J favours parallel spins.", "The Curie–Weiss temperature is much rougher than an ordering temperature, and can have the wrong sign where couplings compete.", "A coupling's neighbours are the number of such pairs that an atom of its first site has, on average.", "The remaining notes are on the crystal's structure and ground state.", "r²SCAN puts Eu's filled 4f levels too high, which narrows the gap of a compound of divalent Eu or closes it, and its volume can be 5% too small.", "r²SCAN can choose the wrong magnetic order in a metal."], "caution": "Some of these results are doubtful; see the notes after them.", "structure": {"cell": {"a": 4.039, "b": 11.107, "c": 4.429}, "sites": [["Eu", "4c", 0, 0.1398, 0.25], ["Pd", "4c", 0, 0.4213, 0.25]], "relaxed_in": "r²SCAN", "starting_structure": "a calculated one from the Materials Project"}, "values": {"neel_temperature_K": 73, "mean_field_temperature_K": 89, "curie_weiss_temperature_K": -33, "model_keeps_the_order": true, "magnon_bandwidth_meV": 10, "fastest_magnon_speed_km_per_s": 3.7, "mean_spins_with_what_they_induce_μB": {"Eu": 7.1}, "chief_couplings": [{"pair": "Eu–Eu", "distance_Å": 3.81, "neighbours": 2, "spins": "opposed", "J_meV": 1.4}, {"pair": "Eu–Eu", "distance_Å": 3.87, "neighbours": 4, "spins": "parallel", "J_meV": 2.95}, {"pair": "Eu–Eu", "distance_Å": 4.04, "neighbours": 2, "spins": "parallel", "J_meV": 0.91}, {"pair": "Eu–Eu", "distance_Å": 5.91, "neighbours": 4, "spins": "opposed", "J_meV": -0.59}, {"pair": "Eu–Eu", "distance_Å": 5.99, "neighbours": 4, "spins": "parallel", "J_meV": -1.01}, {"pair": "Eu–Eu", "distance_Å": 7.33, "neighbours": 2, "spins": "opposed", "J_meV": -1.51}, {"pair": "Eu–Eu", "distance_Å": 7.39, "neighbours": 8, "spins": "opposed", "J_meV": -0.82}]}, "ground_state": {"method": "r²SCAN", "program": "dft", "energy_above_hull_meV_per_atom": 0, "magnetic_order": "antiferromagnetic", "kind_of_order_is_decided_in_this_method": false}, "notes_on_the_results": {"notes": ["Europium's couplings are weak, so they can be sensitive to the PAW data, to the U, and to the orbitals on which that acts, which here are orthogonalised pseudo-atomic ones.", "In this calculation it is a metal.", "All of one atom's couplings add up to: Eu +23.1 meV. In such a sum each counts as positive where it favours this order. The model fades them out between 12 and 24 Å, and each sum is of the faded ones, though the chief couplings are given whole. Couplings that aren't listed change these sums markedly. In the model, parallel spins lie 16 meV per spin above this order, with the structure held.", "In the model this order is stable against every small turn, so no spiral, canting or other order lies lower.", "Couplings that oppose this order cancel 33% of those that favour it. The Monte Carlo's figure is sensitive to errors in that share.", "The magnons are from linear spin-wave theory without anisotropy. The long waves' speed in the slowest direction couldn't be settled. The higher magnons would be broadened by the electrons' spin flips.", "The response is on a k-mesh of 432 points, with a smearing of 0.1 eV.", "A metal's distant couplings converge slowly. In our test on 142 metals of up to 16 atoms, by the force theorem, a k-mesh 1.5 times as fine, with the couplings faded out by 36 Å, changed the mean-field temperature by a median 1%. It changed those stiffnesses and magnon speeds that we would give as values by a median 3%, and one in ten by over 14%, and it reversed the order's stability against small turns in 9 of the metals.", "The remaining notes are on the crystal's structure and ground state.", "The magnetic order is undecided, since the lowest states are too close to rank with confidence."]}, "run_times": {"this_property": ["r²SCAN+U single point (8 atoms, 80 k-points, spin-polarised, light settings): 17 s on 4 vCPUs (AMD EPYC).", "r²SCAN+U single point with exchange couplings (8 atoms, 432 k-points, spin-polarised): 12 min on 16 vCPUs (Intel Xeon).", "UppASD, classical Heisenberg Monte Carlo temperature scan with the model's ground state and spin waves (4 spins and 2,324 couplings per cell, supercells of some thousands of spins): 6.8 min on 2 vCPUs (AMD EPYC).", "Together these used 3.5 vCPU-hours."]}}